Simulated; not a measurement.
{"material": "amorphous Zr₆₅Hf₁₄Mg₁₃Ta₈ oxide", "family": "amorphous high-κ oxides", "design": {"base": "Zr", "second": "Hf", "second_percent": 14, "third": "Ta", "third_percent": 8, "fourth": "Mg", "fourth_percent": 13, "nitrogen": 0}, "nominal_atomic_percent": {"Hf": 4.81, "Mg": 4.47, "O": 65.64, "Ta": 2.75, "Zr": 22.34}, "method": "One cell of this glass, which learned potentials quenched from the melt and DFT then relaxed. One cell's values scatter about the glass's. Springs kept the hot anions from pairing. So fast a quench leaves more disorder than a real glass has, and the composition may really crystallise or unmix. VASP then calculated the cells in r²SCAN+rVV10 at one k-point, without spin. A cell counts as relaxed if no force is over 0.15 eV/Å. A learned potential proposes how the ions follow a strain or a field, and directions in which it slides are pinned. That can leave one cell's modulus a fifth too high. The moduli are Voigt's averages, an upper bound. Neighbours are counted within 1.32 times the cation's usual distance to its three nearest anions, and their means are over the cations. The mean bond length averages each kind of bond's median. The formation energy is from the elements' crystals and molecules, whose runs had their own cutoff and k-meshes, with no correction. The electrons' responses are plain r²SCAN's. The spectrum is of independent electrons on a finer mesh, with the empty bands raised by HSE06's shift. Tauc's line is fitted where α is 30,000 to 200,000 per cm, and no gap is given where it ends well below the cells' lowest transitions. The index is at 633 nm, from ε∞ in a finite field, with that spectrum's dispersion.", "check_against_measurements": {"summary": "Against measurements on dense films and bulk glasses of oxides and oxynitrides, this method's mean error, and its root-mean-square error in a change, were: density 1% low and 5% (45 cases); Young's modulus 18% low and 21% (29 cases); index 1% high and 3% (34 cases); dielectric constant κ 3% low and 37% (76 cases); Tauc gap 13% low and 23% (31 cases, and 1 with no value). Over amorphous materials of all sorts, they were 1% high and 2% for 50 bond lengths, and 1% high and 13% for 53 coordination numbers. No formation energy or thermal conductivity was compared.", "properties": {"density": {"bar": "met", "least_change_taken_as_resolved": "12%"}, "Young's modulus": {"bar": "missed, with an error in a change of 21% (23% among films), against a bar of 11% and 64% for predicting no change", "least_change_taken_as_resolved": "26%"}, "refractive index": {"bar": "missed, with an error in a change of 4.1% among films, against a bar of 3.5% and 19% for predicting no change", "least_change_taken_as_resolved": "7%"}, "dielectric constant κ": {"bar": "missed, with an error in a change of 37% (45% among films), against a bar of 15% and 90% for predicting no change", "least_change_taken_as_resolved": "57%"}, "Tauc gap": {"bar": "missed, with an error in a change of 23%, against a bar of 9% and 39% for predicting no change", "least_change_taken_as_resolved": "26%"}, "mean bond length": {"bar": "missed, with an error in a change of 2.7% among films, against a bar of 2% and 22% for predicting no change", "least_change_taken_as_resolved": "4%"}, "mean coordination number": {"bar": "missed, with an error in a change of 13% (15% among films), against a bar of 10% and 69% for predicting no change", "least_change_taken_as_resolved": "17%"}}}, "known_limit": "In the comparison with measurements, five of nine films with much La or Zr had a calculated κ of 1.6 to 1.8 times the measured one, though two of LaLuO₃ had a third too little. So a rise in κ that comes from adding either may not be real.", "atoms_in_the_cell": {"Hf": 5, "Mg": 5, "O": 66, "Ta": 2, "Zr": 23}, "density_g_per_cm3": 5.807, "youngs_modulus_gpa": 131.956, "mean_coordination": 6.171, "mean_bond_length_angstrom": 2.101, "formation_energy_ev_per_atom": -3.546, "static_dielectric_constant": 18.765, "refractive_index": 2.081, "tauc_gap_ev": 5.307, "bulk_modulus_gpa": 109.126, "shear_modulus_gpa": 50.812, "electronic_dielectric_constant": 4.191, "hse06_gap_between_levels_at_gamma_ev": 5.383, "failures": [], "structure_from_the_learned_potential": {"cubic_cell_side_angstrom": 10.901, "positions_angstrom": {"Hf": [[0.239, 4.951, 1.662], [3.414, 8.444, 4.724], [4.166, 3.852, 5.825], [8.921, 2.576, 1.864], [8.905, 8.152, 6.318]], "Mg": [[0.171, 9.572, 8.981], [3.787, 2.075, 8.345], [8.712, 10.604, 4.152], [0.934, 6.071, 5.634], [4.037, 9.174, 1.659]], "O": [[4.282, 7.269, 3.219], [3.842, 10.026, 6.09], [9.105, 6.336, 7.53], [7.208, 3.433, 0.758], [4.419, 4.739, 3.853], [8.094, 4.393, 8.947], [10.773, 6.966, 1.997], [1.769, 4.743, 2.999], [5.288, 5.553, 6.203], [6.508, 10.13, 8.694], [4.932, 1.359, 2.845], [10.895, 3.027, 2.448], [2.188, 4.31, 5.501], [7.632, 9.358, 5.372], [10.774, 6.881, 10.232], [7.87, 7.197, 2.177], [9.45, 1.385, 0.174], [6.953, 0.807, 10.656], [3.442, 4.3, 7.723], [3.509, 1.995, 6.352], [5.275, 9.053, 10.856], [1.867, 8.84, 9.602], [10.59, 4.487, 4.888], [6.017, 0.488, 5.902], [7.988, 6.594, 10.528], [1.903, 5.368, 0.564], [0.65, 2.022, 6.014], [10.452, 4.042, 10.833], [9.607, 0.884, 2.825], [10.268, 9.651, 5.179], [10.029, 7.01, 4.944], [5.0, 2.066, 9.846], [3.947, 0.092, 0.721], [4.75, 8.327, 8.204], [10.51, 3.351, 8.364], [5.57, 2.711, 4.898], [5.277, 8.027, 5.404], [0.753, 5.478, 7.622], [8.017, 4.05, 5.874], [10.465, 0.665, 8.771], [3.84, 9.991, 3.531], [3.92, 3.434, 1.579], [9.106, 4.725, 2.267], [1.706, 7.455, 4.344], [7.965, 9.084, 10.453], [7.202, 7.909, 7.556], [2.51, 1.738, 3.69], [9.457, 9.294, 2.416], [7.859, 1.539, 8.273], [8.849, 1.037, 5.702], [5.848, 6.041, 8.839], [1.957, 2.416, 8.957], [3.928, 0.049, 8.727], [1.177, 10.041, 7.26], [1.31, 1.312, 0.701], [10.31, 9.696, 10.801], [7.573, 6.562, 5.389], [2.826, 7.538, 6.697], [5.319, 5.652, 1.275], [3.039, 6.461, 9.513], [6.078, 3.331, 7.598], [6.935, 4.962, 3.376], [7.548, 2.357, 3.228], [2.793, 7.672, 1.221], [1.176, 9.814, 2.618], [9.402, 9.543, 7.825]], "Ta": [[5.231, 0.021, 10.165], [1.796, 7.186, 10.618]], "Zr": [[6.023, 9.468, 6.661], [8.835, 5.27, 4.386], [0.223, 2.219, 9.996], [6.484, 7.99, 9.506], [10.028, 5.27, 8.96], [1.387, 3.551, 7.36], [0.09, 8.396, 3.567], [10.515, 0.33, 6.627], [7.287, 5.552, 1.214], [4.055, 6.308, 7.849], [7.255, 2.155, 6.252], [9.195, 7.983, 0.797], [2.936, 9.374, 7.87], [3.136, 1.647, 1.737], [10.784, 10.838, 1.531], [3.438, 5.599, 2.054], [7.214, 5.412, 7.35], [6.874, 2.777, 9.554], [5.768, 6.355, 4.309], [5.753, 3.21, 2.832], [1.017, 3.105, 4.201], [4.261, 0.801, 4.769], [8.528, 10.833, 9.541]]}}, "structure_relaxed_by_dft": {"cubic_cell_side_angstrom": 10.901, "positions_angstrom": {"Hf": [[0.238, 4.952, 1.659], [3.409, 8.456, 4.705], [4.166, 3.861, 5.811], [8.917, 2.569, 1.874], [8.902, 8.15, 6.326]], "Mg": [[0.178, 9.579, 8.991], [3.792, 2.082, 8.334], [8.706, 10.595, 4.155], [0.945, 6.064, 5.623], [4.064, 9.167, 1.644]], "O": [[4.274, 7.274, 3.213], [3.826, 10.032, 6.076], [9.112, 6.337, 7.52], [7.202, 3.424, 0.777], [4.413, 4.746, 3.853], [8.099, 4.398, 8.951], [10.782, 6.972, 1.987], [1.76, 4.756, 2.997], [5.296, 5.555, 6.203], [6.51, 10.127, 8.7], [4.947, 1.363, 2.839], [0.004, 3.018, 2.432], [2.183, 4.305, 5.49], [7.621, 9.355, 5.377], [10.764, 6.877, 10.23], [7.889, 7.181, 2.213], [9.456, 1.38, 0.184], [6.952, 0.818, 10.649], [3.438, 4.298, 7.713], [3.502, 2.004, 6.351], [5.283, 9.049, 10.843], [1.873, 8.843, 9.598], [10.583, 4.479, 4.873], [6.011, 0.49, 5.918], [7.982, 6.606, 10.543], [1.906, 5.374, 0.559], [0.64, 2.018, 6.002], [10.467, 4.044, 10.825], [9.605, 0.887, 2.841], [10.248, 9.642, 5.19], [10.03, 7.005, 4.951], [4.994, 2.06, 9.841], [3.965, 0.084, 0.714], [4.751, 8.329, 8.199], [10.51, 3.341, 8.355], [5.564, 2.712, 4.895], [5.267, 8.03, 5.399], [0.762, 5.474, 7.613], [8.01, 4.055, 5.878], [10.469, 0.66, 8.776], [3.849, 10.0, 3.51], [3.905, 3.435, 1.588], [9.111, 4.715, 2.258], [1.702, 7.464, 4.339], [7.956, 9.104, 10.484], [7.202, 7.901, 7.556], [2.523, 1.74, 3.693], [9.45, 9.298, 2.419], [7.865, 1.549, 8.279], [8.834, 1.023, 5.71], [5.848, 6.038, 8.844], [1.961, 2.409, 8.952], [3.927, 0.048, 8.707], [1.166, 10.03, 7.254], [1.322, 1.293, 0.7], [10.344, 9.669, 10.817], [7.575, 6.574, 5.387], [2.828, 7.531, 6.69], [5.33, 5.634, 1.304], [3.035, 6.466, 9.511], [6.076, 3.337, 7.6], [6.934, 4.956, 3.383], [7.554, 2.377, 3.252], [2.801, 7.683, 1.22], [1.159, 9.843, 2.678], [9.395, 9.542, 7.838]], "Ta": [[5.23, 0.031, 10.142], [1.788, 7.193, 10.623]], "Zr": [[6.015, 9.462, 6.661], [8.828, 5.266, 4.385], [0.229, 2.219, 9.995], [6.49, 7.99, 9.512], [10.034, 5.264, 8.95], [1.392, 3.543, 7.352], [0.068, 8.387, 3.576], [10.512, 0.327, 6.631], [7.298, 5.548, 1.225], [4.054, 6.302, 7.857], [7.249, 2.151, 6.248], [9.196, 7.993, 0.789], [2.93, 9.36, 7.857], [3.143, 1.634, 1.734], [10.787, 10.84, 1.545], [3.431, 5.603, 2.054], [7.215, 5.422, 7.344], [6.872, 2.793, 9.554], [5.77, 6.368, 4.303], [5.749, 3.226, 2.828], [1.019, 3.097, 4.193], [4.261, 0.805, 4.763], [8.525, 10.839, 9.542]]}}, "run_times": ["melt and quench on the learned potential PET-MAD-S 1.6 (with VASP's single points, to correct its pressure), 6 runs (96 to 103 atoms): 5,862 to 8,276 s each on 4 vCPUs (AMD EPYC).", "r²SCAN+rVV10 relaxation in VASP, 6 runs (96 to 103 atoms): 284 to 697 s each on 16 vCPUs (AMD EPYC).", "r²SCAN response to a field in VASP, 4 runs (96 to 101 atoms): 1,386 to 2,337 s each on 16 vCPUs (AMD EPYC).", "r²SCAN+rVV10 force constants in VASP, 4 runs (96 to 101 atoms): 510 to 714 s each on 16 vCPUs (AMD EPYC, Intel Xeon).", "r²SCAN+rVV10 elastic constants in VASP, 5 runs (96 to 103 atoms): 802 to 1,208 s each on 16 vCPUs (AMD EPYC, Intel Xeon).", "HSE06 levels in VASP, 4 runs (96 to 101 atoms): 166 to 405 s each on 16 vCPUs (AMD EPYC, Intel Xeon).", "r²SCAN optical spectrum in VASP, 4 runs (96 to 101 atoms): 752 to 886 s each on 16 vCPUs (AMD EPYC).", "r²SCAN+rVV10 elastic constants in VASP, with no result: 1,988 s on 16 vCPUs (AMD EPYC)."]}